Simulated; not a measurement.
{"formula": "La2AuAlTe5", "space_group": "Cmc2_1", "property": "electric field gradients and quadrupole couplings", "method": {"name": "r²SCAN+rVV10", "program": "dft", "known_error": "These runs use's own PAW data, which differ from the ground state's."}, "notes": ["The gradients are for atoms at rest. Vzz is the tensor's principal value of largest size. A coupling is the size of eQVzz/h, for the isotope's tabulated quadrupole moment Q (Stone, IAEA, INDC(NDS)-0833, 2021). A site's number counts its element's sites in the structure's order.", "Spin–orbit coupling is left out, which can move the gradients at and beside Au and Te. In our tests it moved some heavy elements' by next to nothing, and Bi's in Bi₂Se₃ by over half.", "The remaining notes are on the crystal's structure and ground state.", "Without spin–orbit coupling, a narrow gap in r²SCAN+rVV10 of a compound of Sb, Te, Hg or Tl can be too wide as well as too narrow.", "With spin–orbit coupling a gap in r²SCAN+rVV10 is usually too narrow, so it needn't be nearer the real one than the gap without."], "caution": "Some of these results are doubtful; see the notes after them.", "structure": {"cell": {"a": 4.456, "b": 19.404, "c": 12.723}, "sites": [["La", "4a", 0, 0.1165, 0], ["La", "4a", 0, 0.1221, 0.3806], ["Au", "4a", 0, 0.2587, 0.5611], ["Al", "4a", 0, 0.4108, 0.2121], ["Te", "4a", 0, 0.0397, 0.6193], ["Te", "4a", 0, 0.3031, 0.341], ["Te", "4a", 0, 0.3165, 0.0425], ["Te", "4a", 0, 0.3671, 0.689], ["Te", "4a", 0, 0.492, 0.3893]], "relaxed_in": "r²SCAN+rVV10", "starting_structure": "a calculated one from the Alexandria database"}, "values": {"sites": {"La1": {"Vzz_1e21_V_per_m2": 4.79, "asymmetry": 0.56, "isotope": "139La", "quadrupole_coupling_size_MHz": 23.9, "highest_NQR_line_MHz": 4.95}, "La2": {"Vzz_1e21_V_per_m2": 4.62, "asymmetry": 0.35, "isotope": "139La", "quadrupole_coupling_size_MHz": 23.0, "highest_NQR_line_MHz": 4.88}, "Au": {"Vzz_1e21_V_per_m2": 22.6, "asymmetry": 0.2, "Vzz_axis": "at 84° to its shortest bond (to Te)", "isotope": "197Au", "quadrupole_coupling_size_MHz": 299, "highest_NQR_line_MHz": 150}, "Al": {"Vzz_1e21_V_per_m2": -0.4, "asymmetry": 0.84, "isotope": "27Al", "quadrupole_coupling_size_MHz": 1.43, "highest_NQR_line_MHz": 0.389}, "Te1": {"Vzz_1e21_V_per_m2": -24.7, "asymmetry": 0.52}, "Te2": {"Vzz_1e21_V_per_m2": 30.3, "asymmetry": 0.2}, "Te3": {"Vzz_1e21_V_per_m2": -18.2, "asymmetry": 0.33}, "Te4": {"Vzz_1e21_V_per_m2": 24.6, "asymmetry": 0.19}, "Te5": {"Vzz_1e21_V_per_m2": 8.7, "asymmetry": 0.08}}}, "ground_state": {"method": "r²SCAN+rVV10", "program": "dft", "energy_above_hull_meV_per_atom": 59, "magnetic_order": "none"}, "notes_on_the_results": {"notes": ["By Löwdin's projections in the DFT code, Au's d orbitals hold 9.71 electrons, and dxy + dx²−y² − (dxz + dyz)/2 − dz² is −0.07, with z along the axis of Vzz. These counts move charge from anions to cations, so they compare only between sites with like neighbours, and to about 0.03 electron. A positive imbalance makes Vzz more positive, but uneven p orbitals, which aren't counted, often outweigh it.", "The gradient at Au is less sure than the known error says. Those of linear gold(I) were 11 to 38% too small, and those of square-planar gold(III) up to 1.9 mm/s off, most of all where the measured one is near zero.", "Where the asymmetry is near 1, Vzz's sign and axis say little."]}, "run_times": {"this_property": ["r²SCAN+rVV10 single point with electric field gradients (18 atoms, 80 k-points): 2.3 min on 4 vCPUs (Intel Xeon).", "r²SCAN+rVV10 single point (18 atoms, 80 k-points): 41 s on 16 vCPUs (AMD EPYC).", "Together these used 20 vCPU-minutes."]}}